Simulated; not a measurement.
{"formula": "Cu2CdSnTe4", "space_group": "I-42m", "property": "point defect", "of": {"defect": "Cr on Sn's site"}, "method": {"name": "r²SCAN+rVV10 supercell at one k-point, searched from several starting structures in PBEsol, corrected for its size, and set against HSE06's band edges", "program": "VASP 6.6.1, with our DFT code for the band edges and the permittivity, and pydefect 0.10.1 for the correction", "known_error": "Twenty-nine levels of Ti to Cu, nearly all in tetrahedral semiconductors, were 0.2 eV from measured ones on average, but both in gaps of over 3.5 eV were 0.8 too high; formation energies were 0.5 eV off for Schottky and Frenkel pairs, nearly all in halides, and a like calculation of neutral oxygen vacancies was 0.8 eV off."}, "notes": ["Where Cr has a partly filled d or f shell, its levels are less sure, since r²SCAN misplaces such a shell.", "Only the nearest neighbours are listed, so longer bonds may be left out.", "The remaining notes are on the crystal's structure and ground state.", "r²SCAN+rVV10 puts Cu's and Ag's filled d levels too high, so such a compound's gap is typically 0.6 to 1.1 eV too narrow, and can close.", "With spin–orbit coupling a gap in r²SCAN+rVV10 is usually too narrow, so it needn't be nearer the real one than the gap without."], "caution": "Some of these results are doubtful; see the notes after them.", "values": {"host_band_gap_eV": 0.71, "stable_charges": [0, -1], "transition_levels": [{"charges": "0/-1", "above_valence_band_eV": 0.54, "below_conduction_band_eV": 0.16}], "formation_energy_with_fermi_level_at_valence_band_top_eV": {"0": 1.0, "-1": 1.55, "-2": 2.58}, "formation_energy_with_fermi_level_in_mid_gap_eV": 1.0, "growth_for_these_energies": {"favours_the_defect": "most", "chemical_potentials_from_elements_at_0_K_eV": {"Cr": -0.93, "Sn": -0.35}, "in_equilibrium_with": ["the phases into which the crystal would decompose, in its place", "elemental Cu", "solid CdTe from the Materials Project", "solid Cu₅Sn₂Te₇ from the Materials Project", "solid CuCr₂Te₄ from the Materials Project"]}, "unpaired_electrons": {"0": 2, "-1": 3}, "capture_of_a_carrier": {"charge_before": -1, "captures": "hole", "zero_phonon_line_eV": 0.54, "relaxation_energy_eV": 0.09, "mean_phonon_energy_meV": null, "huang_rhys_factor": null, "classical_barrier_to_nonradiative_capture_eV": null, "emission_peak_if_radiative_eV": 0.46, "emission_width_at_300_K_eV": 0.16}}, "structure": {"cell": {"a": 6.218, "c": 12.299}, "sites": [["Cu", "4d", 0, 0.5, 0.25], ["Cd", "2a", 0, 0, 0], ["Sn", "2b", 0, 0, 0.5], ["Te", "8i", 0.2479, 0.2479, 0.358]], "relaxed_in": "r²SCAN+rVV10", "starting_structure": "a calculated one from the Materials Project"}, "ground_state": {"method": "r²SCAN+rVV10", "program": "our DFT code", "energy_above_hull_meV_per_atom": 12, "magnetic_order": "none"}, "notes_on_the_results": {"notes": ["Charges from +2 to −2 were calculated, in a supercell of 48 atoms whose images lie 11.6 Å apart. There, at one mean-value k-point, away from Γ, VASP relaxed 25 defect structures with PBEsol, and then, with r²SCAN+rVV10, the best at each charge that the defect held. A relaxation stops, often at its first step in the second functional, once it is predicted to gain under 4 meV more in the first or 8 meV in the second, and that gain is counted. One that runs out of steps may have up to 50 meV left. The size correction (after Kumagai and Oba) uses a static permittivity of 12.9 to 13.7 by axis, from our DFT code's perturbation theory with r²SCAN. That functional gives this crystal a direct gap of only 0.21 eV, so the permittivity is a rough one, from a coarse k-mesh that avoids the points of high symmetry.", "Aligned by the mean electrostatic potential, HSE06's valence-band top lies 0.39 eV below r²SCAN+rVV10's, and its conduction-band bottom 0.12 eV above r²SCAN+rVV10's, whose gap is 0.19 eV with the supercell's settings. Spin–orbit coupling is left out, and may narrow that gap by up to a few tenths of an eV. Unless it is said below, a deep level stays put while those edges move, so its depth changes by that edge's shift.", "At a charge of 0, with two unpaired electrons and 71% of the atoms' spin on one Cr, it has 4 Te at 2.64 Å, where Sn had 4 Te at 2.79 Å. At a charge of −1, with three unpaired electrons and 81% of the atoms' spin on one Cr, it has 4 Te at 2.66 Å, where Sn had 4 Te at 2.79 Å.", "These energies put the crystal 12 meV per atom above its competing phases of other formulas, which is within the functional's error, so it is taken as level with them, which narrows the chemical potentials' range or fixes them.", "At a charge of −1 the defect can capture a hole from the valence-band top, which frees 0.54 eV. The atoms then move, by 3.3 amu^½ Å in mass-weighted distance, and give 0.09 eV to phonons, so the emission peaks at 0.46 eV. They relax too little within the cell for the phonons' energy to be told from noise, but by a classical estimate the band is 0.16 eV wide at half its height at 300 K. As it came, that energy is 13 meV, for a Huang–Rhys factor of 6.9, which is only for information. The two states' parabolas cross 0.60 eV up, which is the classical barrier to capture without light. Any error in HSE06's gap passes into these energies. This isn't the light of a transition within Cr's own d or f shells, which wasn't calculated. With so little relaxation the barrier can't be told from noise either. In our tests in GaN, this method's emission peaks were 0.15 to 0.9 eV too low.", "With the Fermi level at the valence-band top, the formation energy is 2.51 eV at a charge of +2. By these runs that charge is never stable, and in a larger cell the defect may not keep it."]}, "run_times": {"this_property": ["Our DFT code, r²SCAN single point, 2 runs (8 atoms): 9 s (36 k-points) and 13 s (144 k-points) on 4 vCPUs (AMD EPYC).", "Our DFT code, r²SCAN single point with band energies, 4 runs (8 atoms): from 9 s (5×5×5 k-mesh, bands at 3 k-points) to 23 s (5×5×5 k-mesh, bands at 61 k-points) on 4 vCPUs (AMD EPYC), summing to 54 s.", "Our DFT code, HSE06 single point with band energies, 2 runs (8 atoms, 75 k-points): 79 s (bands at 2 k-points) and 1.8 min (bands at 3 k-points) on 16 vCPUs (AMD EPYC).", "Our DFT code, HSE06 single point (8 atoms, 75 k-points): 40 s on 16 vCPUs (AMD EPYC).", "Our DFT code, r²SCAN DFPT permittivity and Born charges with their ground state (8 atoms, 32 k-points): 8.8 min on 4 vCPUs (AMD EPYC).", "Our DFT code, r²SCAN DFPT Γ-point phonons with their ground state (8 atoms, 32 k-points): 29 min on 4 vCPUs (AMD EPYC).", "pydefect, finite-size charge corrections, 22 runs: 2 to 3 s each on 4 vCPUs, summing to 48 s.", "Its runs, timed or not, include those on the perfect crystal, and any on an element, but not those behind its hull of competing phases."]}}